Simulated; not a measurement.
{"fragment": "CH3N(C)CH2CH2N(CH3)CH3", "formula": "C6H13N2", "face": "NiAl(110)", "about": "Part of a network of reactions for the thermal atomic layer deposition of NiAl on itself. The slab was cut from the crystal at rev-vdW-DF2's lattice (a = 2.881 Å), and is 6.2 Å thick, with its lowest 50% of atoms held and Al and Ni outermost. In rev-vdW-DF2 it had the lowest surface energy of 8 endings of 5 low-index faces that aren't polar, each in its smallest cell, at chemical potentials midway between those of the film's equilibria with its two neighbouring solids. In rev-vdW-DF2's tests of this slab with Cl, CO and an adatom, a finer k-mesh than the energies' moved an energy of adsorption by up to 0.02 eV (1.2%), a wider cell (where the site was the same) by 0.01 eV (1.1%), and more held layers by 0.04 eV (2.9%), where the percentages are of those energies' mean size.", "method": "Plane-wave PAW DFT. rev-vdW-DF2 made the structures and vibrations, from starts that learned potentials proposed, and r²SCAN+rVV10, optB88-vdW and RPBE are single points on those structures. optB88-vdW is close kin to rev-vdW-DF2, so their agreement shows little, and RPBE has no dispersion, so it binds large fragments too weakly. A star marks what is adsorbed. Each fragment is alone in its cell on a clean face, where a film that grows is crowded and rough. Energies are electronic, with no zero-point energy unless they say so. The slab is Al32Ni32, with its lowest 32 atoms held, in a cell of 0.94 nm² by 25 Å, with a dipole correction. Its k-mesh is 2×2 shifted for structures and 3×3 for energies, which are extrapolated from a Gaussian smearing of 0.2 eV. Each energy had a search for lower electronic states. rev-vdW-DF2's also tested for a magnet, and the other methods have spin only where it found one. Free molecules and solids were relaxed in rev-vdW-DF2 too, in cells and meshes of their own, and each method has one cutoff for them and the slab. Atoms count as bonded within 1.22 times the sum of their covalent radii plus 0.1 Å, and hollows of different stacking aren't told apart. Wavenumbers are with the slab held still, so by the reduced mass the stretch of a bond to one of its atoms is too low, by up to about half where that atom is much the lighter.", "search": "The learned potential PET-MAD relaxed 112 starts, which were made by docking it at random sites. It then tried 96 changes to the lowest. Another learned potential relaxed 144 more starts. DFT relaxed 5 of the proposed structures.", "known_errors": ["Against 9 binding energies of H, O and small molecules on Ru, Rh and Ir, derived from measurements, the mean absolute error was 0.33 eV (29% of the mean size) in rev-vdW-DF2, 0.49 (43%) in r²SCAN+rVV10, 0.33 (29%) in optB88-vdW and 0.29 (25%) in RPBE. In rev-vdW-DF2, all of them were too strong. RPBE's error is mostly that of NH₃ and two alkanes, which it binds too weakly or not at all. In rev-vdW-DF2, 7 differences between them of over 0.2 eV (0.61 on average) were 25% off, and 100% had the right sign. So rev-vdW-DF2 missed our pass mark (0.2 eV and 25%, with differences under 50% off and 85% right in sign). Trends between faces are barely tested. No measured case had a halogen, a precursor or a large ligand, or was on Mo or a compound.", "A random 75 early fragments were searched again, about three times as hard and from another seed. In rev-vdW-DF2 that found a state over 0.1 eV lower (3% of a mean formation energy) in 6 of them, by at most 0.8 eV. The larger ones among them had had about 50 to 65 starts on PET-MAD, where later ones have 112."], "first_starts_that_became_something_else_on_PET-MAD": {"cyclo[CH2CH2N(CH3)2CN(CH3)]*": 1}, "formation_energy_eV": {"reaction": "6 CH4(g) + 2 NH3(g) → CH3N(C)CH2CH2N(CH3)CH3* + 8.5 H2(g)", "rev-vdW-DF2": 5.75, "r²SCAN+rVV10": 6.44, "optB88-vdW": 5.67, "RPBE": 8.57, "range": "2.90 eV, 44% of their mean size (0.77 eV without RPBE)", "signs": "agree"}, "in_rev-vdW-DF2": {"bonded": "C to 2 Al and 2 Ni; N to 1 Al", "bonds_to_the_slab_Å": {"C1–Ni(s)": [1.92, 1.93], "C1–Al(s)": [2.26, 2.31], "N13–Al(s)": [2.3]}, "own_bonds_Å": {"C1–N2": 1.37, "N2–C3": 1.46, "N2–C7": 1.46, "C7–C10": 1.54, "C10–N13": 1.49, "N13–C14": 1.48, "N13–C18": 1.48}, "bader_charge_e": -0.96, "bader_charges_e": {"C1": -0.53, "N2": -1.07, "C3": 0.33, "C7": 0.33, "C10": 0.29, "N13": -1.06, "C14": 0.29, "C18": 0.28}, "work_function_eV": {"clean": 4.89, "with_it": 3.15}, "d_band_centre_of_the_bonded_atoms_when_clean_eV": -1.53, "largest_move_of_a_slab_atom_Å": 0.33, "wavenumbers_cm-1": "64 69 96 117 126 139 165 199 231 255 274 279 312 323 383 423 449 483 499 667 775 823 877 968 1004 1013 1017 1049 1076 1081 1135 1148 1174 1214 1237 1280 1322 1328 1363 1385 1388 1403 1410 1417 1419 1424 1432 1439 1445 1448 2874 2876 2882 2890 2922 2940 2957 2973 2973 2993 3008 3010 3026", "poses_and_their_eV_above_it_on_the_structures_mesh": [["C to 2 Al and 2 Ni; N to 1 Al", 0.0], ["C to 2 Al and 2 Ni; N to 1 Al", 0.17], ["C to 1 Al and 2 Ni; N to 1 Al", 0.18], ["C to 2 Al and 2 Ni", 0.29]], "structure_Å": "C1 0.00 0.00 1.03; N2 -0.04 -0.04 2.40; C3 0.77 0.86 3.20; H4 0.86 1.83 2.68; H5 1.80 0.47 3.34; H6 0.31 1.00 4.19; C7 -0.58 -1.21 3.07; H8 -1.42 -1.56 2.45; H9 -0.97 -0.91 4.05; C10 0.46 -2.34 3.23; H11 1.41 -2.05 2.76; H12 0.67 -2.52 4.31; N13 0.08 -3.65 2.63; C14 -1.22 -4.12 3.16; H15 -2.04 -3.50 2.78; H16 -1.20 -4.10 4.27; H17 -1.39 -5.15 2.83; C18 1.12 -4.63 3.02; H19 2.10 -4.28 2.66; H20 0.91 -5.60 2.55; H21 1.14 -4.74 4.12; Al(s) 1.69 -1.17 -0.04; Al(s) -1.62 1.17 -0.02; Ni(s) -0.87 -1.31 -0.09; Ni(s) 0.94 1.29 -0.04; Al(s) 0.03 -3.57 0.33"}, "run_times": ["a search for a fragment's poses with the learned potential PET-MAD (85 atoms): 758 s on 16 vCPUs (Intel Xeon).", "relaxations with a learned potential, and not DFT (85 atoms): 23 s on one shared H100.", "rev-vdW-DF2 relaxation of a slab, 6 runs (64 to 85 atoms): 23 to 385 s each on 16 vCPUs (AMD EPYC, Intel Xeon).", "rev-vdW-DF2 single point on a slab, with a search for lower electronic states, 3 runs (64 to 85 atoms): 12 to 501 s each on 16 vCPUs (AMD EPYC, Intel Xeon).", "r²SCAN+rVV10 single point on a slab, with a search for lower electronic states, 2 runs (64 to 85 atoms): 68 to 93 s each on 16 vCPUs (AMD EPYC).", "optB88-vdW single point on a slab, with a search for lower electronic states, 2 runs (64 to 85 atoms): 25 to 30 s each on 16 vCPUs (AMD EPYC).", "RPBE single point on a slab, with a search for lower electronic states, 2 runs (64 to 85 atoms): 17 to 60 s each on 16 vCPUs (AMD EPYC, Intel Xeon).", "rev-vdW-DF2 force constants of an adsorbate by finite differences in the DFT code, 4 runs (85 atoms): 278 to 506 s each on 16 vCPUs (AMD EPYC, Intel Xeon)."]}